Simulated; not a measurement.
{"formula": "Zn8GaAl6", "space_group": "P-3", "property": "relaxed structure and formation energy", "method": {"name": "r²SCAN", "program": "dft", "known_error": "On alloys and other crystals with few anions or none in our tests, it missed measured formation enthalpies by 0.05 eV per atom and volumes by 1.5% on average. Its competing phases and elements may have used any of our builds. Put on one zero, their energies agreed within 0.13 meV per atom in nine of ten, but about one magnetic run in fifty ended in another state."}, "notes": ["A learned potential took the relaxation's first steps, and DFT finished it. No distortion of lower symmetry was looked for, except any that an order of spins or orbitals brings, so the crystal may be unstable against one.", "The hull is built from a list of measured and predicted phases of these elements, in the same method. Most of those were relaxed by a learned potential and then loosely by DFT, which in a few left the potential's cell as it was.", "The states at the Fermi level are averaged over about 0.1 eV.", "A label such as Zn1 counts that element's sites, in the structure's order.", "The formation energy is relative to hcp Zn, α-Ga and fcc Al.", "Our list of phases has no other structure of this formula, so none was compared."], "structure": {"cell": {"a": 7.539, "c": 4.902}, "sites": [["Zn", "2d", "1/3", "2/3", 0.3773], ["Zn", "6g", 0.0058, 0.3258, 0.5817], ["Ga", "1a", 0, 0, 0], ["Al", "6g", 0.1343, 0.6991, 0.9212]], "relaxed_in": "r²SCAN", "before_relaxation": {"source": "a calculated one from the Alexandria database", "space_group": "P-3", "cell": {"a": 7.472, "c": 5.256}, "sites": [["Zn", "2d", "1/3", "2/3", 0.3665], ["Zn", "6g", 0.0076, 0.3263, 0.5775], ["Ga", "1a", 0, 0, 0], ["Al", "6g", 0.1335, 0.7038, 0.9278]]}}, "values": {"formation_energy_eV_per_atom": 0.12, "energy_above_hull_meV_per_atom": 120, "cohesive_energy_eV_per_atom": 2.29, "band_gap_eV": 0.0, "states_at_fermi_level_per_eV_per_atom": 0.33, "unenhanced_sommerfeld_coefficient_mJ_per_K2_per_mol_of_atoms": 0.77, "density_g_per_cm3": 5.19, "volume_Å3_per_atom": 16.09, "magnetic_order": "none", "dimensions_of_bonding": 3, "is_polar": false, "nearest_neighbours_Å": {"Zn–Al": 2.56, "Zn–Zn": 2.56, "Ga–Al": 2.94}, "neighbours": {"Zn1": "6 Zn (3 at 2.59 and 3 at 2.71 Å) and 6 Al (3 at 2.77 and 3 at 3.13 Å)", "Zn2": "4 Al (3 at 2.56 to 2.65 and 1 at 2.98 Å), 5 Zn at 2.56 to 2.79 Å and 1 Ga at 3.18 Å", "Ga": "6 Al at 2.94 Å and 6 Zn at 3.18 Å", "Al": "6 Zn at 2.56 to 3.13 Å, 5 Al (1 at 2.76, 2 at 2.84 and 2 at 3.01 Å) and 1 Ga at 2.94 Å"}, "lowest_mixture_of_other_formulas": [{"formula": "Zn", "share_of_atoms": 0.533}, {"formula": "Al", "share_of_atoms": 0.4}, {"formula": "Ga", "share_of_atoms": 0.067}], "energy_above_that_mixture_meV_per_atom": 120}, "notes_on_the_results": {"notes": ["No lower state came from starting with parallel spins."]}, "run_times": {"relaxation_and_ground_state": ["The learned potential PET-MAD, first guess at the structure, which DFT may not use (15 atoms): 19 s on 4 vCPUs (AMD EPYC).", "r²SCAN single point, 2 runs (15 atoms): 16 s (36 k-points, spin-polarised) and 19 s (175 k-points, light settings) on 4 vCPUs (Intel Xeon).", "r²SCAN single point, 2 runs (15 atoms, 175 k-points, spin-polarised, light settings): 10 s each on 16 vCPUs (Intel Xeon).", "r²SCAN relaxation, 2 runs (15 atoms): 19 s (162 k-points, 7 steps) and 24 s (384 k-points, 5 steps) on 16 vCPUs (Intel Xeon).", "r²SCAN single point with band energies (15 atoms, 243 k-points, bands at 191 k-points): 17 s on 16 vCPUs (Intel Xeon).", "Together these used 25 vCPU-minutes."]}}